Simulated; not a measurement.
{"material": "amorphous B₆₀H₄₀ at 1.435 g/cm³", "nominal_atomic_percent": {"B": 60.0, "H": 40.0}, "how_its_cells_were_made": "Learned potentials (NEPs) cooled 6 melts of about 140 atoms (starting temperature 1800 to 2400 K) at 4 to 77 K/ps, at the stated density. Of several coolings of each, the amorphous one of lowest energy was annealed by the learned potential PET-MAD. The amorphous ones were 6 from NEP89. VASP, in r²SCAN+rVV10 without spin, then relaxed each glass's atoms at 0 K. Springs hindered gas molecules from forming while it was hot. The density is an input. So fast a quench leaves far more dangling bonds than a real film has, and the composition may really crystallise or unmix.", "cell": "Number 1 of 5. One cell's values scatter about the glass's.", "atoms_in_the_cell": {"B": 84, "H": 56}, "structure": {"method": "A learned potential's quench, last relaxed in r²SCAN+rVV10 by our DFT code.", "cubic_cell_side_angstrom": 10.373, "positions_angstrom": {"B": [[8.89, 1.89, 7.46], [5.13, 5.82, 9.18], [3.76, 4.82, 5.43], [5.56, 4.69, 5.53], [6.54, 7.44, 6.35], [5.92, 9.71, 1.16], [1.47, 1.19, 8.11], [6.44, 0.98, 1.34], [0.59, 3.81, 1.99], [6.13, 10.31, 4.28], [9.47, 7.03, 1.43], [8.6, 4.64, 3.76], [4.17, 4.76, 8.29], [4.88, 1.45, 3.87], [7.37, 1.19, 7.18], [5.84, 4.83, 7.77], [8.12, 9.1, 8.39], [4.82, 8.84, 4.31], [4.31, 9.61, 1.74], [5.69, 0.85, 7.43], [3.65, 3.1, 8.12], [3.42, 6.23, 8.72], [10.36, 0.68, 7.43], [6.47, 1.34, 3.04], [0.05, 4.98, 3.49], [10.02, 5.98, 0.08], [9.74, 9.58, 8.36], [6.93, 10.03, 7.57], [8.44, 5.6, 0.85], [4.74, 0.66, 0.95], [9.08, 9.28, 5.54], [8.41, 0.46, 8.47], [3.68, 0.94, 10.01], [9.15, 8.35, 7.23], [6.8, 5.65, 6.54], [3.12, 9.39, 4.21], [7.61, 8.74, 6.51], [6.31, 6.28, 5.11], [0.94, 5.02, 0.69], [3.82, 8.5, 2.87], [4.73, 1.94, 9.0], [4.26, 1.74, 7.32], [1.97, 1.49, 9.8], [3.86, 0.94, 2.38], [8.13, 5.62, 5.09], [2.52, 0.01, 9.01], [4.67, 7.4, 8.62], [4.38, 4.29, 6.85], [5.32, 9.58, 7.7], [0.05, 0.16, 5.64], [1.31, 5.46, 2.3], [8.98, 5.91, 2.63], [4.7, 5.96, 4.56], [5.18, 1.96, 2.07], [6.94, 10.13, 2.53], [0.14, 6.69, 2.81], [0.81, 6.71, 1.19], [0.1, 9.35, 6.82], [8.1, 1.81, 5.84], [5.68, 8.8, 2.72], [3.13, 0.75, 3.87], [8.97, 0.64, 4.9], [3.47, 6.63, 5.61], [9.82, 1.73, 6.05], [2.89, 0.59, 7.36], [6.29, 6.61, 7.98], [3.3, 2.68, 9.78], [9.72, 4.2, 0.34], [1.96, 2.82, 8.61], [3.09, 5.58, 7.01], [7.42, 10.33, 5.59], [8.07, 3.85, 1.01], [4.35, 0.14, 6.6], [5.13, 7.99, 7.08], [2.49, 2.24, 7.08], [4.37, 0.01, 4.89], [7.57, 4.93, 2.32], [9.41, 2.9, 1.6], [4.19, 0.25, 8.46], [5.09, 7.53, 5.32], [2.81, 9.93, 2.59], [3.47, 7.31, 7.31], [8.13, 3.34, 2.69], [9.76, 3.34, 3.24]], "H": [[3.49, 7.42, 2.54], [2.64, 8.15, 7.32], [9.35, 7.18, 7.29], [7.25, 3.49, 0.24], [0.95, 0.13, 4.88], [0.51, 5.05, 4.59], [1.2, 1.45, 0.32], [2.35, 1.56, 4.23], [6.47, 5.35, 2.41], [1.81, 4.68, 10.36], [3.5, 3.4, 0.32], [5.48, 5.64, 10.3], [2.52, 7.01, 5.03], [1.2, 3.73, 8.63], [7.7, 8.51, 9.33], [6.2, 7.74, 2.58], [7.98, 5.14, 6.45], [1.84, 9.94, 1.9], [9.55, 1.77, 1.26], [2.56, 6.32, 9.51], [2.19, 2.64, 6.02], [4.78, 2.44, 4.51], [9.17, 8.55, 4.6], [8.92, 2.89, 8.09], [8.96, 0.77, 3.73], [7.57, 6.11, 0.22], [7.24, 6.8, 8.65], [10.33, 9.31, 9.36], [6.09, 3.78, 5.0], [8.9, 8.05, 1.25], [2.4, 5.42, 2.77], [7.16, 6.31, 4.23], [7.24, 1.45, 0.62], [2.31, 8.95, 4.93], [7.35, 2.32, 3.28], [3.06, 4.13, 4.77], [1.56, 7.55, 0.82], [9.92, 6.35, 9.33], [8.87, 6.52, 5.31], [6.53, 3.94, 8.16], [7.54, 2.68, 5.27], [8.22, 0.89, 9.56], [8.04, 9.71, 2.53], [4.55, 5.95, 3.39], [0.12, 2.66, 5.78], [2.18, 9.28, 9.28], [1.48, 3.02, 2.05], [1.95, 5.24, 7.03], [0.37, 7.47, 3.68], [9.77, 3.68, 9.66], [10.21, 2.55, 3.97], [1.09, 8.7, 6.71], [6.28, 9.01, 0.28], [4.62, 8.24, 9.48], [5.01, 3.12, 1.9], [5.8, 2.27, 9.38]]}}, "density": {"method": "It's an input.", "g_per_cm3": 1.43}, "pressure": {"method": "The static pressure at that density, in r²SCAN+rVV10 by our DFT code.", "known_error": "It was within 1.5 GPa of VASP's in 19 films. It depends on the quench, and isn't a prediction of a deposited film's stress.", "gpa": 2.9}, "thermal_conductivity": {"method": "Calculated by the harmonic theory of Allen and Feldman, in r²SCAN+rVV10 without spin, by our plane-wave PAW DFT code. That relaxed the cell's atoms again at its volume, to 0.003 eV/Å, and found its force constants by perturbation theory, at 500 eV and the k-point (¼, ¼, ¼). They were interpolated to 4×4×4 wavevectors, with the long-ranged forces of the Born charges. A mode's diffusivity sums its couplings to the others by the heat flux, and we gave that sum's delta function a Gaussian's standard deviation of 1.9 meV, which is four spacings of the lower half of the modes. The modes have Bose–Einstein statistics, and the structure is frozen at every temperature. Anharmonicity, the long free paths of sound waves, any electrons' heat and a film's interfaces are left out.", "known_error": "It failed its check, and can read far too low. For 17 films of silicon nitride, silicon and carbon at room temperature, it gave a median 0.7 of the measured value, and 0.4 to 1.0 for eight in ten. It told them apart no better than one constant does. Hydrogenated silicon came out at a third of the measured value, and a bulk diamond-like carbon at under a tenth. Three carbon films read 0.8 to 1.5 at room temperature, and 0.4 to 0.9 at 100 K.", "cautions": ["Some of these results are doubtful; see the notes after them."], "at_300_k_w_per_m_k": 0.417, "along_x_y_and_z_at_300_k_w_per_m_k": [0.457, 0.423, 0.373], "by_temperature_w_per_m_k": {"100 K": 0.207, "150 K": 0.265, "200 K": 0.319, "250 K": 0.371, "300 K": 0.417, "400 K": 0.49, "500 K": 0.538, "600 K": 0.571}, "notes_on_the_results": {"cautions": ["In this cell, halving or doubling the Gaussian changes the value at 100 K by 17%."]}}, "dielectric_response": {"method": "Perturbation theory in r²SCAN+rVV10 by our DFT code, on a shifted 2×2×2 mesh, with the ions' part from the harmonic modes at Γ. One soft mode can dominate that part in a cell.", "known_error": "These weren't checked against measurements, and defect levels in a quenched cell's gap can inflate them. In 16 cells the electronic constant was a median 7% above that of a method in VASP, and the static one 11%.", "electronic_dielectric_constant": 5.07, "static_dielectric_constant": 6.04, "mean_born_charges_e": {"B": 0.12, "H": -0.17}}, "notes_on_the_results": {"remarks": ["At this density 1 of the 6 melts ended with a large hole, or with no network that runs through the cell in all three directions, and is left out."]}, "run_times": ["r²SCAN+rVV10 relaxation, perturbation theory with a field and Allen–Feldman sums in our DFT code (140 atoms): 619 s on 16 vCPUs (AMD EPYC)."]}